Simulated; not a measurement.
{"material": "amorphous Si₅₆Mg₃₉Ti₅ oxide", "nominal_atomic_percent": {"Mg": 14.94, "O": 61.69, "Si": 21.46, "Ti": 1.92}, "how_its_cells_were_made": "The learned potential PET-MAD-S 1.6 cooled 6 melts of about 100 atoms (starting temperature 3300 to 4000 K) at 73 to 88 K/ps, with its pressure corrected to DFT's, to 45% of their starting temperature, and then to 300 K in a few ps. VASP, in r²SCAN+rVV10 without spin, then relaxed each glass's atoms and volume at 0 K. Springs kept the hot anions from pairing. So fast a quench leaves more disorder than a real glass has, and the composition may really crystallise or unmix.", "cell": "Number 2 of 6. One cell's values scatter about the glass's.", "atoms_in_the_cell": {"Mg": 15, "O": 63, "Si": 22, "Ti": 2}, "structure": {"method": "A learned potential's quench, last relaxed in r²SCAN+rVV10 by our DFT code.", "cubic_cell_side_angstrom": 10.628, "positions_angstrom": {"Mg": [[10.13, 1.14, 2.91], [0.91, 4.33, 6.95], [3.71, 5.95, 8.36], [1.67, 7.09, 10.26], [4.01, 4.08, 6.01], [1.31, 9.98, 9.53], [6.93, 6.3, 5.05], [1.29, 2.2, 0.23], [1.96, 3.06, 3.12], [9.29, 2.77, 8.46], [6.48, 7.31, 8.26], [9.96, 8.4, 0.34], [8.19, 6.06, 2.43], [3.1, 0.82, 5.92], [7.36, 0.26, 8.12]], "O": [[4.79, 3.75, 0.35], [6.33, 8.02, 0.81], [10.07, 4.75, 8.13], [2.7, 3.39, 9.47], [3.26, 0.38, 0.84], [4.3, 7.34, 2.72], [7.06, 9.03, 9.12], [1.97, 1.07, 8.94], [0.34, 5.13, 5.04], [4.59, 7.66, 7.88], [1.44, 1.0, 5.15], [9.56, 4.27, 2.43], [7.96, 6.11, 8.9], [7.23, 4.39, 6.99], [0.15, 0.45, 0.25], [0.52, 9.31, 6.73], [7.08, 10.18, 5.06], [3.56, 3.06, 4.29], [6.79, 7.2, 3.25], [6.82, 7.8, 6.31], [2.26, 3.73, 1.3], [8.72, 9.82, 6.95], [2.84, 9.71, 3.25], [0.07, 2.88, 4.13], [3.08, 5.79, 10.29], [5.94, 0.01, 0.24], [8.61, 1.08, 9.39], [9.67, 7.29, 7.49], [8.4, 9.81, 0.62], [10.21, 3.22, 10.45], [1.41, 8.81, 0.59], [9.19, 8.74, 4.54], [0.0, 9.81, 2.71], [1.33, 1.4, 2.23], [3.04, 9.6, 6.89], [2.7, 4.96, 7.05], [5.51, 9.58, 2.62], [10.11, 9.29, 9.16], [7.69, 1.85, 7.06], [4.76, 8.91, 4.97], [4.98, 5.7, 5.01], [4.55, 1.53, 9.36], [8.47, 3.28, 4.93], [1.92, 7.92, 8.47], [3.97, 9.66, 9.42], [2.59, 5.66, 3.85], [0.65, 7.39, 3.63], [10.59, 2.52, 6.84], [1.95, 7.29, 5.83], [10.34, 6.65, 10.04], [7.15, 4.49, 1.49], [8.61, 5.64, 4.29], [4.75, 4.91, 2.56], [7.75, 3.64, 9.6], [9.5, 0.75, 4.89], [8.79, 1.65, 1.43], [5.67, 2.51, 2.6], [5.59, 5.36, 8.68], [3.57, 2.28, 7.07], [9.31, 7.62, 2.02], [4.56, 0.74, 4.36], [5.89, 2.86, 5.29], [5.56, 10.02, 7.18]], "Si": [[7.04, 4.72, 8.64], [0.12, 1.79, 5.44], [5.66, 3.91, 1.7], [10.07, 8.37, 3.22], [4.19, 5.96, 3.62], [4.36, 9.87, 3.71], [1.35, 6.36, 4.63], [9.18, 0.6, 0.16], [7.35, 3.03, 6.06], [5.76, 7.98, 2.35], [9.57, 4.32, 4.17], [9.88, 8.88, 7.66], [8.68, 10.05, 5.32], [9.61, 6.16, 8.69], [6.1, 9.14, 5.84], [4.96, 2.32, 4.04], [1.85, 8.42, 6.95], [3.18, 2.08, 8.62], [4.29, 9.2, 7.92], [3.24, 4.26, 0.14], [6.91, 9.35, 0.05], [4.42, 0.29, 10.38]], "Ti": [[8.83, 3.47, 0.85], [1.76, 10.25, 1.85]]}}, "density": {"method": "The volume that VASP's r²SCAN+rVV10 gave after the learned potential's quench.", "known_error": "It was 4% from the measured density (root mean square) in 45 oxide glasses and dense films.", "g_per_cm3": 2.89}, "thermal_conductivity": {"method": "Calculated by the harmonic theory of Allen and Feldman, in r²SCAN+rVV10 without spin, by our plane-wave PAW DFT code. That relaxed the cell's atoms again at its volume, to 0.003 eV/Å, and found its force constants by perturbation theory, at 500 eV and Γ. They were interpolated to 4×4×4 wavevectors, with the long-ranged forces of the Born charges. A mode's diffusivity sums its couplings to the others by the heat flux, and we gave that sum's delta function a Gaussian's standard deviation of 1.4 meV, which is four spacings of the lower half of the modes. The modes have Bose–Einstein statistics, and the structure is frozen at every temperature. Anharmonicity, the long free paths of sound waves, any electrons' heat and a film's interfaces are left out.", "known_error": "It usually reads low, and it failed its check on films. For about 55 bulk oxide glasses at room temperature, it gave a median 0.8 of the measured value, and 0.65 to 1.1 for eight in ten. About a quarter of those were measured as diffusivities, which we multiplied by our own heat capacities. For 19 oxide and nitride films the median was 0.8 too, but that range was 0.5 to 1.6, and it predicted the changes between one laboratory's films no better than assuming none. In–Zn and In–Ga–Zn oxides read 0.45 to 0.75, and no oxide of Hf or Zr could be checked. Other temperatures are nearly unchecked, and the cold values can be much lower still, as Si₃N₄'s was at 100 K.", "at_300_k_w_per_m_k": 1.12, "along_x_y_and_z_at_300_k_w_per_m_k": [1.15, 1.12, 1.09], "by_temperature_w_per_m_k": {"100 K": 0.501, "150 K": 0.745, "200 K": 0.915, "250 K": 1.03, "300 K": 1.12, "400 K": 1.23, "500 K": 1.3, "600 K": 1.34}}, "dielectric_response": {"method": "Perturbation theory in r²SCAN+rVV10 by our DFT code, on a shifted 2×2×2 mesh, with the ions' part from the harmonic modes at Γ. One soft mode can dominate that part in a cell.", "known_error": "These weren't themselves checked against measurements. In 356 oxide cells both constants were a median 2% above those of a method in VASP, whose static constant erred by about 25% against measured oxides. That one was 1.6 to 1.8 times too high for five of nine films with much La or Zr, and only 0.4 to 0.6 of the four highest measured constants, those of Nb₂O₅, SrTa₂O₆, LaLuO₃ and a bismuth borate.", "electronic_dielectric_constant": 2.7, "static_dielectric_constant": 7.74, "mean_born_charges_e": {"Mg": 2.06, "O": -1.76, "Si": 3.25, "Ti": 4.09}}, "run_times": ["r²SCAN+rVV10 relaxation, perturbation theory with a field and Allen–Feldman sums in our DFT code (102 atoms): 456 s on 16 vCPUs (AMD EPYC)."]}